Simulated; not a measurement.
{"property": "adsorption energy", "adsorbate": "SiH3(NiPr2)", "adsorbate_name": "(diisopropylamino)silane", "adsorbate_formula": "C6H17NSi", "surface": "α-cristobalite SiO₂(101) with 4.9 single silanols per nm²", "series": ["Adsorption of the monoaminosilanes on α-cristobalite SiO₂(101) with 4.9 single silanols per nm², changing the amino group", "Adsorption of SiH3(NiPr2) on hydroxylated crystalline oxides, changing the oxide", "Adsorption of SiH3(NiPr2) on hydroxylated SiO₂, changing its form and face", "Adsorption of SiH3(NiPr2) on the metals, nitrides and oxides that meet in selective deposition, changing the surface", "Adsorption of SiH3(NiPr2) on α-cristobalite SiO₂(101), changing how the surface is ended"], "definition": "The energy of the slab with one adsorbate, less those of the relaxed clean slab and the free adsorbate, so that a negative one means binding. It has no zero-point, thermal or spin–orbit term.", "method": "Plane-wave PAW DFT, with a dipole correction and Gaussian smearing of 0.01 eV, extrapolated to none. r²SCAN+rVV10 relaxed the slabs at a cutoff of 570 eV with the Γ point. rev-vdW-DF2, RPBE-D3, HSE06-D3 and ωB97M-V are self-consistent single points on those structures, at 510 eV (570 for ωB97M-V). D3 is the dftd3 library's, with zero damping for RPBE and Becke–Johnson damping for HSE06. The free adsorbate is in a box, at Γ, relaxed from a conformer that the learned potential OrbMol chose. The DFT code's cutoffs are the middle of a smooth edge, and its single points have its search for lower electronic states. The slab's runs have no spin, and that with the adsorbate was tested for a magnetic state.", "slab": "The slab was cut from the bulk crystal, with two sheets of tetrahedra. Its lowest layers are held at the bulk's places, and their cut bonds are capped with H. Its top was annealed with the learned potential PET-MAD-S 1.6, and r²SCAN+rVV10 then chose among several forms. Its cell has 64 O, 32 Si and 16 H, and one adsorbate on one side, which is 0.61 per nm².", "search": "The learned potential PET-MAD with D3 and another learned potential proposed poses from 240 starts and 48 further moves. DFT took a few steps in 10 trials, and went on to relax 5. The search was for the whole molecule, and didn't look for its reactions, whose products may lie much lower. Starts were put in contact, so a barrier may lie between the gas and a structure here.", "known_errors": "Against 14 measured energies of small molecules on hydroxylated silica, r²SCAN+rVV10 failed our check. It missed them by 0.51 eV on average (95% of their mean), mostly binding too strongly, and changes between like cases by 0.30 eV (326%). The other methods' errors in the energies were 83% in rev-vdW-DF2, 78% in RPBE-D3, 101% in HSE06-D3 and 93% in ωB97M-V. All but one of those cases set a powder against the best site of a small patch of glass, which has deep hollows and strained Si. They leave out additions across a Si–O bond, by a rule made after the first results. On quartz, the one crystal, r²SCAN+rVV10's error was 5%. None of those adsorbates had Si. In 76 adsorptions of molecules on silicon and, less often, its oxide and nitride, mostly weak ones, the mean differences from our values corrected to CCSD(T) were 8% (0.05 eV) for r²SCAN+rVV10, 10% for rev-vdW-DF2, 12% for ωB97M-V, 15% for RPBE-D3 and 17% for HSE06-D3. In 70 random cases, two searches that were at least as thorough as this one differed by over 0.05 eV in five (by up to 1.2 eV, or about 50%), and in a sixth only one of them found a minimum with the molecule whole. So a lower structure is missed in a few per cent or more. In 25 cases, 1.3 to 2 times the area moved the energy by 0.02 eV on average (1%), and 0.19 at most. In 27 cases on nine crystalline faces, a slab half as thick again moved it by 0.01 eV on average (1%) and 0.08 at most, but on rutile TiO₂(110) the thickness moved it by up to 0.3 eV (12%).", "adsorption_energy_eV": {"r²SCAN+rVV10": -0.8, "rev-vdW-DF2": -0.71, "RPBE-D3": -0.72, "HSE06-D3": -0.82, "ωB97M-V": -0.79}, "agreement": "The 5 functionals agree on the sign. They span 0.11 eV, or 14% of r²SCAN+rVV10's value.", "log10_of_the_desorption_rate_per_s": {"about": "Only an estimate, which takes the binding energy for the barrier. Its prefactor of 1e16 per second is assumed, and could be off by two or three powers of ten. Each 0.1 eV of error in the energy is about another, and r²SCAN+rVV10 mostly binds too strongly, so the true rate is probably higher, and may lie outside the range. A reaction may come first.", "150 °C": {"r²SCAN+rVV10": 6, "range_over_the_functionals": [6, 8]}, "300 °C": {"r²SCAN+rVV10": 9, "range_over_the_functionals": [9, 10]}}, "in_r²SCAN+rVV10": {"geometry": {"about": "A bond here is a distance within 0.4 Å of the sum of two covalent radii, or 0.3 Å with H.", "binding": "No atom of it is within bonding distance of the surface. It accepts 1 hydrogen bond.", "hydrogen_bonds_ang": [{"surface O–H···N": 1.8}], "height_of_its_lowest_C_over_the_outermost_O_ang": 1.03, "its_most_changed_bonds_free_and_adsorbed_ang": {"Si–N": [[1.715, 1.749]], "C–N": [[1.469, 1.494], [1.471, 1.494]]}, "largest_move_in_the_slab_but_for_H_ang": {"O": 0.39}, "shortest_distance_to_its_periodic_images_ang": 6.98}, "parts_of_the_energy_eV": {"straining_the_slab": 0.14, "straining_the_adsorbate": 0.09, "joining_the_two_in_those_shapes": -1.03}, "rVV10's_term_within_the_whole_eV": -0.38, "bader_charges_e": {"net_on_the_adsorbate's_atoms": 0.09, "at_its_closest_bonds_before_and_after": {"surface H (which had bonds to 1 O)": [0.62, 0.62], "adsorbate N (which had bonds to 2 C and 1 Si)": [-1.54, -1.5]}}, "dipole_of_the_free_adsorbate_debye": 1.41, "shift_of_the_vacuum_level_on_adsorption_eV": -0.49, "other_relaxed_structures": [{"binding": "No atom of it is within bonding distance of the surface, and it has no ordinary hydrogen bond.", "energy_from_the_same_zero_eV": -0.51}], "structure": {"about": "In Å, from the slab's nearest atom, with z along the outward normal.", "cell_ang": [[12.857, 0.0, 0.0], [-2.052, 12.692, 0.0], [0.0, 0.0, 29.0]], "adsorbate": ["Si 1.42 -0.25 2.06", "H 1.86 -0.65 3.42", "H 1.62 1.21 1.90", "H 2.24 -1.01 1.08", "C -1.71 -2.34 0.59", "C -0.52 -2.10 1.50", "C -0.68 -2.83 2.83", "N -0.24 -0.64 1.66", "C -1.33 0.13 2.34", "C -0.98 0.55 3.76", "C -1.75 1.33 1.50", "H -2.63 -1.91 0.99", "H -1.56 -1.93 -0.41", "H -1.87 -3.42 0.49", "H 0.37 -2.51 0.99", "H -1.57 -2.50 3.36", "H 0.19 -2.68 3.48", "H -0.78 -3.90 2.65", "H -2.19 -0.55 2.39", "H -0.17 1.27 3.78", "H -0.69 -0.31 4.38", "H -1.85 1.02 4.23", "H -2.05 1.03 0.50", "H -2.59 1.84 1.97", "H -0.92 2.05 1.42"], "nearest_atoms_of_the_slab": ["H 0.00 0.00 0.00", "H 3.46 -0.05 -0.22", "H 0.36 2.78 -0.41", "O -1.28 -0.77 -2.67", "O -1.67 -5.82 -0.47", "H -2.26 3.50 -0.48", "O 0.05 3.69 -0.48", "O 0.31 0.44 -0.84", "O -3.76 -0.89 -1.79", "O 4.06 0.68 -0.36", "O -2.60 1.44 -2.35", "O -2.64 -4.23 -2.25", "Si -1.33 -5.10 -1.89", "O -0.06 -4.10 -1.80", "Si 0.23 -0.33 -2.26", "O -3.17 3.54 -0.81", "O -5.33 -2.63 -0.46", "O 4.12 -2.85 -0.75", "O 1.06 -1.72 -2.26", "Si -2.75 -0.11 -2.78", "H -5.12 -3.57 -0.40", "H -1.36 -6.73 -0.37", "H -4.00 -5.98 -0.48", "H 5.01 -2.68 -0.42", "Si -3.40 2.84 -2.27", "Si 0.97 -3.26 -2.73", "Si -5.04 -1.89 -1.88"]}}, "orbital_levels_from_the_vacuum_eV": {"about": "A thin slab's edges differ from a thick crystal's, and may be those of either face. An empty level within 1.2 eV of the vacuum is left out.", "r²SCAN+rVV10": {"clean_slab_over_the_whole_zone": {"highest_filled": -8.31, "lowest_empty": -1.59}, "free_adsorbate": {"highest_filled": -5.15}, "with_the_adsorbate_on_the_mesh": {"highest_filled": -6.0, "shares_of_those_on_the_adsorbate": [0.88]}}, "HSE06": {"clean_slab_over_the_whole_zone": {"highest_filled": -9.17, "lowest_empty": -1.4}, "free_adsorbate": {"highest_filled": -5.83}, "with_the_adsorbate_on_the_mesh": {"highest_filled": -6.67, "shares_of_those_on_the_adsorbate": [0.89]}}}, "runs_below": "They are those on the slab with its adsorbate, and any that ran out of memory. The references' had like inputs, and are left out with their warnings. The first steps were stopped after six on purpose, which the DFT code can call a failure.", "run_times": ["relaxations with a learned potential, and not DFT (137 atoms): 47 s on one shared H100.", "search for poses with the learned potential PET-MAD-S 1.6.0 and D3 (137 atoms): 1,995 s on 16 vCPUs (AMD EPYC).", "r²SCAN+rVV10 first steps from several poses in the DFT code, 3 runs (137 atoms): 209 to 456 s each on 8 vCPUs (AMD EPYC).", "r²SCAN+rVV10 relaxation, 5 runs (137 atoms): 49 to 335 s each on 8 vCPUs (AMD EPYC).", "r²SCAN+rVV10 single point, 3 runs (137 atoms): 177 to 240 s each on 8 vCPUs (AMD EPYC).", "rev-vdW-DF2 and RPBE single points (137 atoms): 57 s on 8 vCPUs (AMD EPYC).", "HSE06 single point (137 atoms): 14 s on one H200.", "ωB97M-V single point (137 atoms): 26 s on one H200."]}